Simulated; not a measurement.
{"formula": "Ta4Cr9", "space_group": "R-3m", "property": "relaxed structure and formation energy", "method": {"name": "r²SCAN", "program": "dft", "known_error": "On magnetic metals in our tests, it missed measured formation enthalpies by 0.08 eV per atom and volumes by 2% on average. Its competing phases and elements may have used any of our builds. Put on one zero, their energies agreed within 0.13 meV per atom in nine of ten, but about one magnetic run in fifty ended in another state."}, "notes": ["A learned potential took the relaxation's first steps, and DFT finished it. No distortion of lower symmetry was looked for, except any that an order of spins or orbitals brings, so the crystal may be unstable against one.", "The values with spin–orbit coupling rest on a further run, with no atom moved and the spins started along c. All the others leave it out.", "The hull is built from a list of measured and predicted phases of these elements, in the same method. Most of those were relaxed by a learned potential and then loosely by DFT, which in a few left the potential's cell as it was.", "In our tests the cohesive energies of 22 transition metals missed by 0.4 eV per atom on average, and a compound carries its elements' errors in proportion.", "The states at the Fermi level are averaged over about 0.1 eV.", "A label such as Ta1 counts that element's sites, in the structure's order.", "The formation energy is relative to bcc Ta and antiferromagnetic bcc Cr.", "Our list of phases has no other structure of this formula, so none was compared.", "r²SCAN puts the magnetic metals Cr, Fe and Co too low in energy beside many of their compounds, so one that has been made can seem unstable, most of all where that element is among its competing phases. In our tests, the formation energies of CoSb, Co₂P, Zr₂Co, HfCo₂, FeGe, FeSi and Cr₃Si lay about 0.1 to 0.2 eV per atom above measured ones, but those of Pt's alloys with Cr or Fe (CrPt₃, FePt, FePt₃ and Fe₃Pt) lay about as far below.", "r²SCAN can give a metal moments that are too large, or that the real one lacks, and can choose the wrong order."], "structure": {"cell": {"a": 4.809, "c": 26.631}, "sites": [["Ta", "6c", 0, 0, 0.1673], ["Ta", "6c", 0, 0, 0.3524], ["Cr", "3a", 0, 0, 0], ["Cr", "6c", 0, 0, 0.4565], ["Cr", "18h", 0.1654, 0.8346, 0.7424]], "relaxed_in": "r²SCAN", "before_relaxation": {"source": "a calculated one from the Open Quantum Materials Database", "space_group": "R-3m", "cell": {"a": 4.789, "c": 26.581}, "sites": [["Ta", "6c", 0, 0, 0.1676], ["Ta", "6c", 0, 0, 0.3532], ["Cr", "3a", 0, 0, 0], ["Cr", "6c", 0, 0, 0.4581], ["Cr", "18h", 0.1655, 0.8345, 0.7427]]}}, "values": {"formation_energy_eV_per_atom": 0.149, "energy_above_hull_meV_per_atom": 152, "cohesive_energy_eV_per_atom": 4.71, "band_gap_eV": 0.0, "states_at_fermi_level_per_eV_per_atom": 0.65, "unenhanced_sommerfeld_coefficient_mJ_per_K2_per_mol_of_atoms": 1.54, "density_g_per_cm3": 11.13, "volume_Å3_per_atom": 13.68, "magnetic_order": "antiferromagnetic", "kind_of_order_is_decided_in_this_method": true, "net_moment_μB_per_formula_unit": 0.0, "formation_energy_with_spin_orbit_eV_per_atom": 0.145, "band_gap_with_spin_orbit_eV": 0.0, "states_at_fermi_level_with_spin_orbit_per_eV_per_atom": 0.67, "dimensions_of_bonding": 3, "is_polar": false, "nearest_neighbours_Å": {"Cr–Cr": 2.32, "Ta–Cr": 2.77}, "neighbours": {"Ta1": "12 Cr at 2.77 to 3.02 Å and 3 Ta at 2.78 Å", "Ta2": "13 Cr at 2.77 to 2.88 Å and 3 Ta at 2.96 Å", "Cr1": "6 Cr at 2.45 Å and 6 Ta at 2.82 Å [icosahedron]", "Cr2": "7 Cr (1 at 2.32 and 6 at 2.72 Å) and 7 Ta (1 at 2.77, 3 at 3.00 and 3 at 3.02 Å)", "Cr3": "7 Cr at 2.39 to 2.72 Å and 5 Ta at 2.77 to 2.88 Å [icosahedron]"}, "lowest_mixture_of_other_formulas": [{"formula": "Cr", "share_of_atoms": 0.692}, {"formula": "Ta", "space_group": "P-42_1m", "share_of_atoms": 0.308, "formation_energy_eV_per_atom": -0.01, "lies_below_the_elements_reference": true, "structure_is_from": "the Materials Project"}], "energy_above_that_mixture_meV_per_atom": 152}, "run_times": {"relaxation_and_ground_state": ["The learned potential PET-OMat, first guess at the structure, which DFT may not use (13 atoms): 31 s on 4 vCPUs (AMD EPYC).", "r²SCAN single point, 24 runs: from 6 s (13 atoms, 242 k-points, light settings) to 11 min (26 atoms, 128 k-points, spin-polarised, light settings) on 4 vCPUs, summing to 27 min.", "r²SCAN relaxation, 9 runs: from 16 s (13 atoms, 256 k-points, 5 steps) to 3.9 min (13 atoms, 242 k-points, spin-polarised, 8 steps) on 4 vCPUs, summing to 15 min.", "r²SCAN relaxation (13 atoms, 500 k-points, spin-polarised, 4 steps): 6 s on one H100 GPU.", "r²SCAN single point with band energies (26 atoms, 289 k-points, bands at 88 k-points, spin-polarised): 57 s on 16 vCPUs (AMD EPYC).", "r²SCAN single point with density of states (26 atoms, 64 k-points, 512-point k-mesh for the density of states, spin-polarised): 98 s on 4 vCPUs (Intel Xeon 6975P-C).", "r²SCAN+SOC single point with density of states (26 atoms, 64 k-points, 512-point k-mesh for the density of states): 74 s on 16 vCPUs (AMD EPYC).", "Together these used 3.6 vCPU-hours and 6 s of an H100."]}}